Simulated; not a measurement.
{"molecule": "BiPh", "what": "The cross section and rate for the ionisation of phenylbismuth by electrons, with its polarisability, in the gas", "formula": "C6H5Bi", "ligands": {"Ph": "phenyl"}, "about": "Each species is calculated as one molecule in vacuum, in its lowest form found. Molecules are chosen to fill series, and some have never been made.", "series": ["The ions of MPh, in the gas", "The ions of BiX, in the gas", "The ions of BiPhₙ, in the gas"], "method": {"structure": "The lowest form found of the neutral, a triplet, from starts that the learned potential OrbMol-v2 proposed. It was relaxed in ωB97X-D3(BJ), in PySCF.", "cross_section": "The binary-encounter-Bethe (BEB) model of Kim and Rudd (Phys. Rev. A 50, 3954), a formula with no fitted constant, on the binding and kinetic energies of Hartree–Fock orbitals from PySCF 2.15.1. Those are in def2-TZVP. The level with the largest share (93%) of the orbital that ωB97X-D3(BJ)'s ion lacks is moved to ωB97M-V's vertical ionisation energy, as is any that lies above that, and the others keep Hartree–Fock's energies, which are often too deep. The rates depend strongly on those levels, so they're rougher than the peak. It's the total over all the ions that a collision gives, but leaves out excitation followed by autoionisation. Orbitals of like energies are listed together. Atoms beyond Ne have that basis uncontracted, and SBKJC core potentials, after Huo and Kim (Chem. Phys. Lett. 319, 576). Ionisation from those cores is left out.", "on_G₀W₀'s_levels": "The same sum, on ωB97X-D3(BJ)'s orbitals in that basis, with their binding energies from PySCF's G₀W₀ (density-fitted, by analytic continuation), and with no level moved. Each estimates a band of the photoelectron spectrum, without spin–orbit coupling, though beyond about 20 eV a real band often breaks up into satellites. Levels that DFT puts deeper than 40 eV only keep DFT's energies, and are marked so. A level's make-up is Löwdin's, in the free atoms' orbitals. Each spin has levels of its own, which only roughly stand for the ion's multiplets.", "dipole_and_polarisability": "ωB97M-V without its VV10 term, in PySCF, with all electrons in x2c-TZVPPall and diffuse functions. The polarisability is the electronic part alone, from the dipole in small static fields."}, "checks_against_measurements": ["On 13 measured peak cross sections of main-group molecules (etchants, CO2 and halides of Si, Ga, Ge and Sn), BEB on Hartree–Fock's levels is off by a mean of 1.54 Å² (20.6%), and it misses the limits that were set beforehand (20% in values, 50% in their differences, and 85% of those with the right sign). Its mean signed error is -9.8%, and its largest is 3.71 Å². Its differences between related molecules are 38% off, and 10 of the 11 that are clearly not zero have the right sign. On those 13, BEB on G₀W₀'s levels is off by 22.7%, and misses the limits too. On 7 more (alcohols, oxides of nitrogen and C2H2), which are too few to judge, the two are off by 12.5% and 20.6%, or 16.1% and 19.5% with a rough value for SiMe4.", "The rates, and the cross sections away from the peak, aren't checked.", "On 240 measured photoelectron bands up to 20 eV, of 50 small closed-shell molecules with no metal (matched in order), G₀W₀ is off by a mean of 0.24 eV (1.6%) and at most 1.0 eV, which passes the limit of 3% that was set beforehand. On 58 measured first bands of closed shells, many with heavy atoms, G₀W₀ is off by a mean of 0.15 eV (1.3%) and at most 0.5 eV, which passes the limit of 3% that was set beforehand. Radicals' aren't checked.", "On 16 measured polarisabilities (of hydrides, halides, three metallocenes and OsO4), ωB97M-V is off by a mean of 0.31 Å³ (3.6%), which passes the limit of 6% that was set beforehand, as do its trends. It had no case like this one, so this counts as unchecked."], "vertical_ionisation_energy_eV": {"ωB97M-V": 7.29, "PBE0-D3(BJ)": 7.24, "r²SCAN-D4": 7.28, "B2GP-PLYP-D3(BJ)": 7.16, "CCSD(T)": 7.29}, "Hartree–Fock_orbitals_[binding_eV,kinetic_eV,electrons]": [[8.0, 13.9, 1, "moved to the ionisation energy"], [8.4, 10.3, 1], [9.7, 28.7, 3], [10.0, 25.0, 1], [10.2, 27.1, 2], [13.4, 37.6, 2], [13.8, 24.1, 2], [14.3, 32.7, 1], [14.6, 34.5, 1], [15.9, 32.4, 2], [16.7, 28.2, 1], [16.8, 33.2, 1], [16.9, 39.6, 2], [17.5, 26.0, 1], [18.8, 27.0, 1], [19.3, 22.7, 1], [20.6, 21.3, 1], [22.3, 38.6, 3], [22.5, 29.5, 1], [27.5, 42.2, 4], [31.3, 39.2, 2], [305.6, 435.8, 12]], "BEB_cross_section_Å²": {"8 eV": 0.16, "10 eV": 0.972, "12 eV": 2.54, "15 eV": 4.76, "20 eV": 8.36, "30 eV": 13.3, "50 eV": 16.9, "70 eV": 17.3, "100 eV": 16.4, "200 eV": 12.6, "500 eV": 7.2, "1000 eV": 4.32}, "its_peak": {"eV": 65, "Å²": 17.4}, "BEB_rate_coefficient_for_Maxwellian_electrons_m³_per_s": {"kT = 2 eV": {"value": 1.3e-15, "with_the_methods'_highest_and_lowest_ionisation_energies": [1.3e-15, 1.4e-15]}, "kT = 3 eV": {"value": 7.3e-15, "with_the_methods'_highest_and_lowest_ionisation_energies": [7.3e-15, 7.5e-15]}, "kT = 5 eV": {"value": 3.5e-14, "with_the_methods'_highest_and_lowest_ionisation_energies": [3.5e-14, 3.6e-14]}, "kT = 10 eV": {"value": 1.5e-13, "with_the_methods'_highest_and_lowest_ionisation_energies": [1.5e-13, 1.5e-13]}}, "on_G₀W₀'s_levels": {"G₀W₀_levels_[binding_eV,kinetic_eV,electrons,make-up]": [[7.6, 14.6, 1, "81% Bi 6p"], [8.1, 10.7, 1, "98% Bi 6p"], [9.2, 29.6, 3, "97% C 2p"], [9.6, 25.7, 1, "83% C 2p"], [9.6, 29.2, 1, "49% C 2p, 32% Bi 6p"], [9.9, 29.4, 1, "51% C 2p, 33% Bi 6p"], [12.2, 38.3, 2, "69% C 2p, 29% H 1s"], [12.6, 24.9, 1, "94% C 2p"], [12.9, 29.7, 2, "79% C 2p"], [13.4, 34.7, 1, "65% C 2p, 23% H 1s"], [14.5, 33.3, 2, "72% C 2p, 25% H 1s"], [14.9, 39.8, 2, "95% C 2p"], [15.3, 34.4, 2, "47% C 2p, 34% H 1s"], [16.4, 24.8, 1, "39% C 2p, 31% Bi 6s"], [16.9, 27.2, 1, "54% C 2p, 25% H 1s"], [17.5, 19.8, 1, "46% C 2p, 33% Bi 6s"], [18.5, 28.3, 1, "42% C 2p, 30% Bi 6s"], [19.5, 38.4, 3, "51% C 2p, 29% C 2s"], [19.6, 24.2, 1, "42% Bi 6s, 34% C 2p"], [23.4, 42.6, 4, "59% C 2s, 28% C 2p"], [26.3, 39.8, 2, "72% C 2s"], [279.7, 435.4, 12, "99% C 1s", "DFT's"]], "BEB_cross_section_Å²": {"8 eV": 0.0796, "10 eV": 1.13, "12 eV": 2.81, "15 eV": 5.44, "20 eV": 9.66, "30 eV": 15.3, "50 eV": 19.1, "70 eV": 19.4, "100 eV": 18.3, "200 eV": 13.9, "500 eV": 7.93, "1000 eV": 4.75}, "its_peak": {"eV": 63, "Å²": 19.5}, "BEB_rate_coefficient_for_Maxwellian_electrons_m³_per_s": {"kT = 2 eV": 1.4e-15, "kT = 3 eV": 8.2e-15, "kT = 5 eV": 4e-14, "kT = 10 eV": 1.7e-13}, "agreement": "Its first level, at 7.59 eV, is 2% above ωB97M-V's vertical ionisation energy without its spin–orbit shift. Its peak is 12% above that on Hartree–Fock's levels, and its rate at kT = 3 eV is 12% above theirs."}, "in_ωB97M-V": {"dipole_moment_D": 0.19, "mean_polarisability_Å³": 18.0}, "atoms_in_ωB97X-D3(BJ)_Å": "Bi 0.000 0.000 0.000; C -2.915 1.211 0.164; C -4.054 1.744 0.754; C -4.106 1.925 2.132; C -3.013 1.571 2.915; C -1.875 1.037 2.323; C -1.811 0.850 0.940; H -2.890 1.077 -0.914; H -4.904 2.019 0.138; H -4.994 2.342 2.593; H -3.048 1.712 3.990; H -1.030 0.766 2.949", "run_times": ["ωB97X-D3(BJ) relaxations of a neutral species, with its vibrations, and its single points in four functionals and with spin–orbit coupling, and its ions at that structure, its Hartree–Fock orbitals and its dipole in small fields, in PySCF (12 atoms): 1,615 s on 8 vCPUs (AMD EPYC).", "ωB97X-D3(BJ) single points of a neutral and its cation, with the neutral's Hartree–Fock orbitals and G0W0 levels, in PySCF (12 atoms): 116 s on 8 vCPUs (AMD EPYC)."]}